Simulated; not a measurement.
{"property": "hyperfine couplings of a paramagnetic defect, as ESR and ENDOR would see them", "host": "β-Ga₂O₃", "formula": "Ga2O3", "defect": "C on a site of O next to Mg on a site of Ga", "symbol": "C_O–Mg_Ga", "charge": 2, "spin_S": "1/2", "lies_on": "site 1 of O's 3 kinds (3 Ga at a mean 1.91 Å in the crystal) and site 2 of Ga's 2 kinds (6 O at a mean 2.00 Å in the crystal)", "method": "Every coupling is calculated by DFT, and not measured, in the plane-wave PAW program VASP 6.6.1 (a patched build), with the tensors as in Szász, Hornos, Marsman and Gali (Phys. Rev. B 88, 075202). Each is under its method's name: the screened hybrid HSE06; DD-PBE0, an unscreened hybrid with a share of 1/ε∞ = 0.265 of exact exchange (with ε∞ from r²SCAN in our DFT code); the meta-GGA r²SCAN; or the GGA PBEsol. With less exact exchange a trapped carrier tends to spread further. The cell has 170 sites, on r²SCAN's lattice from our DFT code, with the Γ point alone, a cutoff of 405 eV and the PAW files C, Ga_d_GW, Mg_pv and O. The starting structure and the spin came from an earlier search over sites, shapes and spins, in r²SCAN and HSE06 in our DFT code. HSE06 relaxed it at that spin, aiming at forces under 0.05 eV/Å. Each method was then made self-consistent at that one structure and spin, from HSE06's orbitals. The contact term includes VASP's perturbative term for the core's polarisation at C and O, which VASP finds with a GGA's potential in every method. It leaves out the frozen core's polarisation at Ga and Mg. The calculation is scalar-relativistic, with no spin–orbit coupling, and so has no g shift and no orbital term. It has no vibrations either. Nuclear spins, moments and abundances are from EasySpin's table, after Stone (IAEA INDC(NDS)-0658 and 0650).", "lab_check": "For nuclei other than transition-metal guests' own, the method passed its check against 73 measured couplings of 45 centres: HSE06's median error in a coupling's size was 7%, with 65 within 30%. DD-PBE0's was 7%, r²SCAN's 10% and PBEsol's 19%. HSE06's median error in 16 measured quadrupole couplings' sizes was 8%, and 58 of 71 centres had the point group of their source's model. Signs weren't checked, and many of the measured values were read from abstracts or from others' tables. Another 8 measured centres have no finished calculation.", "known_error": "In tests in HSE06 on a few centres, the largest coupling of the atom with the most spin changed by up to 7% in a cell twice as large (5 centres, in SiC, AlN, Si₃N₄ and HfO₂), by up to 3% with a higher cutoff and finer grids (9 centres), and by under 1% when relaxed further (10). In the first two of those tests, weaker couplings changed by up to 11% and 6%. All of those were at the Γ point. For five more centres in smaller cells of InGaZnO₄, In₂O₃ and ZnO, three of them at a mean-value point, the higher cutoff and finer grids changed none by over 4%. In narrower gaps the spin reaches further, and the errors are larger: for Se⁺ in Si, in PBEsol, 512 sites on a mesh changed the nearest Si's coupling by about 20%, and a weaker one by over a factor of two. Each PAW file was tested on a few small radicals or free ions, against all-electron X2C in PySCF in the same functional, with the coupling's operator by our own code. Each isotope below has VASP's error in a for the worst test with s-like spin, and for the worst with pure p or d spin, whose a comes from polarisation alone, where there was such a test. Those errors are percentages of the all-electron HSE06 value, and a positive one lies on the side away from zero. With p or d spin, much of r²SCAN's and PBEsol's difference from HSE06 in a is this error in the core's treatment, so b and the atoms' spins compare the functionals more fairly. The field gradients weren't tested in that way. Quadrupole couplings of B, Zn, Ga, Ge and In may be somewhat off. Searching 61 defects again, with three times the random moves, found a lower state at 7 of their 183 stable charges (4%).", "definitions": "Couplings are for H = S·A·I, with the state's whole spin S, and include the sign of the isotope's magnetic moment. The isotropic part a is the contact term. The axial part b is half of the dipolar principal value of largest size, so an axial tensor has a + 2b along its axis and a − b across it. At g = 2, 28.0 MHz splits a line by 1 mT. Vzz is the electric field gradient's principal value of largest size, and η is |Vxx − Vyy|/|Vzz|. In the methods other than HSE06, b and Vzz are from the principal values whose axes lie nearest to HSE06's. An atom's spin is the net spin, in electrons, of all the space that is nearer to it than to any other atom, so a vacancy's is shared among its neighbours. The parts by angular momentum are those within its PAW sphere, which misses much of a diffuse orbital and can take in some of a neighbour's. Places are in Å from the defect's middle. They and the axes are in the Cartesian frame of the primitive cell below. A small v is a vacancy.", "structure_in_HSE06": {"in_words": "One Mg lies on a 6-fold site of Ga, with 5 O at 1.95 to 2.11 Å. One C lies between the sites, with 2 O at 1.37 to 1.40 Å and 1 Ga at 2.01 Å. A 3-fold site of O is empty, 2.16 Å from the Mg and 1.53 Å from the C. Those two atoms are 3.64 Å apart. Of the host's other atoms, these have drawn apart: O–Ga from 1.94 to 2.58 Å and Ga–O from 1.94 to 2.95 Å.", "atoms_as_element_x_y_z_spin": ["Mg -0.50 -1.50 1.11 0.01", "C 0.61 1.33 -0.89 0.65", "O 1.96 1.44 -1.16 0.08", "O 0.09 2.57 -0.50 0.09", "O -2.37 -1.32 0.57 0.00", "Ga -0.54 0.25 -2.13 0.02", "O -0.61 -2.98 2.43 0.00", "O -0.06 -2.92 -0.22 0.00", "O 1.44 -1.29 1.65 0.00", "O -0.64 0.21 2.35 0.01", "Ga -0.57 1.75 1.25 0.03", "Ga -0.67 3.17 -2.19 0.02", "Ga 2.83 1.67 0.55 0.01"]}, "spin_on_all_atoms_by_element": {"HSE06": {"C": 0.65, "Ga": 0.08, "Mg": 0.01, "O": 0.26}, "DD-PBE0": {"C": 0.66, "Ga": 0.08, "Mg": 0.01, "O": 0.26}, "r²SCAN": {"C": 0.66, "Ga": 0.08, "Mg": 0.01, "O": 0.26}, "PBEsol": {"C": 0.58, "Ga": 0.11, "Mg": 0.01, "O": 0.29}}, "isotopes": {"¹³C": {"I": "1/2", "γ/2π_MHz/T": 10.708, "natural_abundance_percent": 1.07, "tests_on_radicals": {"with s-like spin": {"all_electron_a_in_HSE06_MHz": 288, "VASP's_error_percent": {"HSE06": 1, "r²SCAN": 9, "PBEsol": 5}}, "with pure p spin": {"all_electron_a_in_HSE06_MHz": 83.2, "VASP's_error_percent": {"HSE06": 5, "r²SCAN": 40, "PBEsol": 19}}, "VASP's_error_in_b_in_HSE06_percent": 3}}, "²⁵Mg": {"I": "5/2", "γ/2π_MHz/T": -2.608, "Q_barn": 0.199, "natural_abundance_percent": 10.0, "tests_on_radicals": {"with s-like spin": {"all_electron_a_in_HSE06_MHz": -177, "VASP's_error_percent": {"HSE06": 0, "r²SCAN": -6, "PBEsol": 0}}, "VASP's_error_in_b_in_HSE06_percent": 1}}, "⁶⁹Ga": {"I": "3/2", "γ/2π_MHz/T": 10.248, "Q_barn": 0.171, "natural_abundance_percent": 60.108, "tests_on_radicals": {"with s-like spin": {"all_electron_a_in_HSE06_MHz": 1783, "VASP's_error_percent": {"HSE06": -1, "r²SCAN": -3, "PBEsol": 0}}, "with pure p spin": {"all_electron_a_in_HSE06_MHz": -310, "VASP's_error_percent": {"HSE06": 22, "r²SCAN": 31, "PBEsol": 5}}, "VASP's_error_in_b_in_HSE06_percent": -2}}, "¹⁷O": {"I": "5/2", "γ/2π_MHz/T": -5.774, "Q_barn": -0.0256, "natural_abundance_percent": 0.038, "tests_on_radicals": {"with s-like spin": {"all_electron_a_in_HSE06_MHz": -275, "VASP's_error_percent": {"HSE06": 3, "r²SCAN": 15, "PBEsol": 6}}, "with pure p spin": {"all_electron_a_in_HSE06_MHz": -58.8, "VASP's_error_percent": {"HSE06": 5, "r²SCAN": 69, "PBEsol": 19}}, "VASP's_error_in_b_in_HSE06_percent": 2}}}, "about_the_shells": "No symmetry was imposed on the runs. The approximate point group has those of the crystal's operations that keep the nearby atoms within 0.07 Å (0.2 Å in a flexible network, if its bonds match), and the main spins and their couplings within 15%, in HSE06 or on a mesh if one was run. Spins and tensors are averaged over it, since the supercell and its k-point often have less symmetry than the defect. Where they split like nuclei by more than that, the group found is too low. A shell is the nuclei of one element that lie about as far from the defect's middle and whose principal values match within about 5% of the largest, by symmetry or by chance. Its values are their mean, and its place, neighbours and axis are those of one of them. Only the defect's own atoms, those with the most spin and the most strongly coupled are given, and none that lies nearly as close to the defect's image in the next cell. The values are for one frozen structure, whose spin can be gathered on fewer atoms than ESR finds. A real centre that hops or tunnels between like distortions shows their average, and one on another of the host's sites may differ.", "approximate_point_group": "C1", "shells": [{"nucleus": "¹³C", "count": 1, "role": "the defect's own and the one with the most spin in HSE06", "place_Å": "0.61 1.33 -0.89", "neighbours": "2 O at 1.37 to 1.40 Å and 1 Ga at 2.01 Å", "spin_on_each_atom": {"HSE06": 0.654, "DD-PBE0": 0.657, "r²SCAN": 0.656, "PBEsol": 0.585}, "spin_in_its_sphere_in_HSE06": {"s": 0.03, "p": 0.357}, "isotropic_a_MHz": {"HSE06": 130, "DD-PBE0": 132, "r²SCAN": 191, "PBEsol": 90.2}, "core's_part_of_a_in_HSE06_MHz": -80.2, "axial_b_MHz": {"HSE06": 69.9, "DD-PBE0": 70.2, "r²SCAN": 73.2, "PBEsol": 61.9}, "principal_values_in_HSE06_MHz": [269, 59.9, 59.6], "axis_of_b_in_HSE06": "0.14 -0.30 0.95"}, {"nucleus": "²⁵Mg", "count": 1, "role": "the defect's own", "place_Å": "-0.50 -1.50 1.11", "from_the_nearest_atom_with_the_most_spin_Å": 3.64, "neighbours": "5 O at 1.95 to 2.11 Å", "spin_on_each_atom": {"HSE06": 0.007, "DD-PBE0": 0.007, "r²SCAN": 0.006, "PBEsol": 0.009}, "isotropic_a_MHz": {"HSE06": -0.03, "DD-PBE0": -0.02, "r²SCAN": -0.04, "PBEsol": -0.45}, "axial_b_MHz": {"HSE06": -0.14, "DD-PBE0": -0.14, "r²SCAN": -0.13, "PBEsol": -0.15}, "principal_values_in_HSE06_MHz": [-0.3, 0.11, 0.1], "axis_of_b_in_HSE06": "0.29 0.81 -0.51", "quadrupole_coupling_eQVzz/h_MHz": {"HSE06": 13.3, "DD-PBE0": 13.2, "r²SCAN": 12.9, "PBEsol": 12.4}, "η_in_HSE06": 0.53}, {"nucleus": "⁶⁹Ga", "count": 1, "place_Å": "-0.67 3.17 -2.19", "from_the_nearest_atom_with_the_most_spin_Å": 2.59, "neighbours": "4 O at 1.79 to 1.95 Å", "spin_on_each_atom": {"HSE06": 0.017, "DD-PBE0": 0.017, "r²SCAN": 0.018, "PBEsol": 0.022}, "spin_in_its_sphere_in_HSE06": {"s": 0.005, "p": 0.007, "d": 0.005}, "isotropic_a_MHz": {"HSE06": 99.8, "DD-PBE0": 97.4, "r²SCAN": 121, "PBEsol": 156}, "axial_b_MHz": {"HSE06": 6.16, "DD-PBE0": 6.11, "r²SCAN": 6.57, "PBEsol": 7.32}, "principal_values_in_HSE06_MHz": [112, 95.3, 91.9], "axis_of_b_in_HSE06": "0.34 0.11 0.93", "quadrupole_coupling_eQVzz/h_MHz": {"HSE06": 39.7, "DD-PBE0": 39.8, "r²SCAN": 38.0, "PBEsol": 38.0}, "η_in_HSE06": 0.46}, {"nucleus": "⁶⁹Ga", "count": 1, "place_Å": "-0.54 0.25 -2.13", "from_the_nearest_atom_with_the_most_spin_Å": 2.01, "neighbours": "3 O at 1.81 to 1.86 Å and 1 C at 2.01 Å", "spin_on_each_atom": {"HSE06": 0.017, "DD-PBE0": 0.017, "r²SCAN": 0.013, "PBEsol": 0.023}, "spin_in_its_sphere_in_HSE06": {"s": 0.003, "p": 0.007, "d": 0.012}, "isotropic_a_MHz": {"HSE06": 62.8, "DD-PBE0": 60.6, "r²SCAN": 41.8, "PBEsol": 91.4}, "axial_b_MHz": {"HSE06": 15.3, "DD-PBE0": 15.4, "r²SCAN": 15.3, "PBEsol": 15.1}, "principal_values_in_HSE06_MHz": [93.4, 52.4, 42.5], "axis_of_b_in_HSE06": "0.60 0.75 0.26", "quadrupole_coupling_eQVzz/h_MHz": {"HSE06": -37.1, "DD-PBE0": -37.3, "r²SCAN": -35.2, "PBEsol": -34.7}, "η_in_HSE06": 0.75}, {"nucleus": "⁶⁹Ga", "count": 1, "place_Å": "2.83 1.67 0.55", "from_the_nearest_atom_with_the_most_spin_Å": 2.67, "neighbours": "4 O at 1.79 to 1.94 Å", "spin_on_each_atom": {"HSE06": 0.008, "DD-PBE0": 0.008, "r²SCAN": 0.008, "PBEsol": 0.009}, "spin_in_its_sphere_in_HSE06": {"s": 0.004, "p": 0.006, "d": 0.001}, "isotropic_a_MHz": {"HSE06": 77.4, "DD-PBE0": 76.5, "r²SCAN": 92.7, "PBEsol": 82.1}, "axial_b_MHz": {"HSE06": 4.67, "DD-PBE0": 4.64, "r²SCAN": 4.88, "PBEsol": 5.42}, "principal_values_in_HSE06_MHz": [86.7, 72.9, 72.5], "axis_of_b_in_HSE06": "0.37 0.08 0.93", "quadrupole_coupling_eQVzz/h_MHz": {"HSE06": 38.3, "DD-PBE0": 38.4, "r²SCAN": 36.8, "PBEsol": 36.7}, "η_in_HSE06": 0.59}, {"nucleus": "¹⁷O", "count": 1, "place_Å": "0.09 2.57 -0.50", "from_the_nearest_atom_with_the_most_spin_Å": 1.4, "neighbours": "1 C at 1.40 Å and 2 Ga at 1.95 to 2.05 Å", "spin_on_each_atom": {"HSE06": 0.094, "DD-PBE0": 0.094, "r²SCAN": 0.092, "PBEsol": 0.095}, "spin_in_its_sphere_in_HSE06": {"s": 0.003, "p": 0.065}, "isotropic_a_MHz": {"HSE06": -24.5, "DD-PBE0": -24.6, "r²SCAN": -35.0, "PBEsol": -22.1}, "core's_part_of_a_in_HSE06_MHz": 11.8, "axial_b_MHz": {"HSE06": -17.0, "DD-PBE0": -17.0, "r²SCAN": -16.1, "PBEsol": -16.0}, "principal_values_in_HSE06_MHz": [-58.5, -8.72, -6.23], "axis_of_b_in_HSE06": "0.07 -0.39 0.92", "quadrupole_coupling_eQVzz/h_MHz": {"HSE06": 8.34, "DD-PBE0": 8.35, "r²SCAN": 8.18, "PBEsol": 8.04}, "η_in_HSE06": 0.74}, {"nucleus": "⁶⁹Ga", "count": 1, "place_Å": "-0.57 1.75 1.25", "from_the_nearest_atom_with_the_most_spin_Å": 2.49, "neighbours": "5 O at 1.88 to 2.05 Å", "spin_on_each_atom": {"HSE06": 0.026, "DD-PBE0": 0.026, "r²SCAN": 0.025, "PBEsol": 0.033}, "spin_in_its_sphere_in_HSE06": {"s": -0.002, "p": 0.004, "d": 0.009}, "isotropic_a_MHz": {"HSE06": -35.3, "DD-PBE0": -36.8, "r²SCAN": -34.4, "PBEsol": 5.6}, "axial_b_MHz": {"HSE06": 6.7, "DD-PBE0": 6.65, "r²SCAN": 6.69, "PBEsol": 7.81}, "principal_values_in_HSE06_MHz": [-43.2, -40.7, -21.9], "axis_of_b_in_HSE06": "-0.23 0.88 0.42", "quadrupole_coupling_eQVzz/h_MHz": {"HSE06": 26.1, "DD-PBE0": 26.2, "r²SCAN": 25.5, "PBEsol": 24.7}, "η_in_HSE06": 0.28}, {"nucleus": "¹⁷O", "count": 1, "place_Å": "1.96 1.44 -1.16", "from_the_nearest_atom_with_the_most_spin_Å": 1.37, "neighbours": "1 C at 1.37 Å and 2 Ga at 1.94 to 2.19 Å", "spin_on_each_atom": {"HSE06": 0.082, "DD-PBE0": 0.082, "r²SCAN": 0.078, "PBEsol": 0.084}, "spin_in_its_sphere_in_HSE06": {"s": 0.001, "p": 0.055}, "isotropic_a_MHz": {"HSE06": -8.51, "DD-PBE0": -8.68, "r²SCAN": -18.5, "PBEsol": -3.03}, "core's_part_of_a_in_HSE06_MHz": 10.5, "axial_b_MHz": {"HSE06": -15.1, "DD-PBE0": -15.1, "r²SCAN": -14.1, "PBEsol": -14.1}, "principal_values_in_HSE06_MHz": [-38.7, 7.39, 5.74], "axis_of_b_in_HSE06": "0.09 -0.41 0.91", "quadrupole_coupling_eQVzz/h_MHz": {"HSE06": -6.86, "DD-PBE0": -6.89, "r²SCAN": -6.84, "PBEsol": -6.28}, "η_in_HSE06": 0.88}], "agreement_between_methods": {"about": "Each is against HSE06. The overlap is 1 − Σ|s − s′|/Σ(|s| + |s′|) over all atoms, and is 1 where their spins are the same. The counts and the mean are over the shells above that have a principal value of 5 MHz or more in HSE06, and the mean is of the changes' sizes, in the principal value whose axis lies nearest to that of HSE06's largest. DD-PBE0 has nearly HSE06's share of exact exchange in this host, so their agreement is little test.", "DD-PBE0": {"overlap_of_the_atoms'_spins": 1.0, "shells_with_the_same_sign_of_a": "7 of 7", "same_strongest_shell": true, "mean_change_in_the_largest_principal_value_percent": 2}, "r²SCAN": {"overlap_of_the_atoms'_spins": 0.99, "shells_with_the_same_sign_of_a": "7 of 7", "same_strongest_shell": true, "mean_change_in_the_largest_principal_value_percent": 18}, "PBEsol": {"overlap_of_the_atoms'_spins": 0.93, "shells_with_the_same_sign_of_a": "6 of 7", "same_strongest_shell": true, "mean_change_in_the_largest_principal_value_percent": 32}}, "host_crystal": {"space_group": "C2/m", "primitive_cell_Å": ["0.0000 3.0398 0.0000", "-1.3888 0.0000 5.6410", "6.1283 -1.5199 0.0022"], "supercell_matrix": [[-2, -2, -1], [-4, 1, 0], [1, -1, -2]], "nearest_image_Å": 12.6}, "run_times": ["a rough start in PBEsol or PBEsol+U, an HSE06 relaxation, and the couplings in HSE06 and then in the three other methods, in VASP (170 atoms): 13,121 s on 32 vCPUs (AMD EPYC)."]}